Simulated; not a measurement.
{"formula": "LaRh3SnB", "space_group": "Cmcm", "property": "Mössbauer parameters", "of": {"nucleus": "119Sn"}, "method": {"name": "r²SCAN", "program": "dft", "known_error": "In our tests its isomer shifts missed 27 measured ones by 0.12 mm/s on average, and its splittings were typically a quarter off, and too large for tin(II)."}, "notes": ["The parameters are for atoms at rest. Velocities are for the γ ray of 23.87 keV. The splitting has the sign of eQVzz, for the excited level's tabulated quadrupole moment Q of −132 mb (Stone, IAEA, INDC(NDS)-0833, 2021).", "The isomer shift is against CaSnO₃ or SnO₂, from the density at the nucleus by a straight line that is fitted to the measured shifts of 27 sites. How well it ranks similar crystals hasn't been tested.", "Spin–orbit coupling is left out, which can move the gradients at and beside Sn. In our tests it moved some heavy elements' by next to nothing, and Bi's in Bi₂Se₃ by over half."], "structure": {"cell": {"a": 5.896, "b": 12.789, "c": 5.891}, "sites": [["La", "4c", 0, 0.2478, 0.25], ["Rh", "4c", 0, 0.6827, 0.25], ["Rh", "8e", 0.2639, 0, 0], ["Sn", "4c", 0, 0.8826, 0.25], ["B", "4c", 0, 0.5219, 0.25]], "relaxed_in": "r²SCAN", "starting_structure": "a calculated one from the Alexandria database"}, "values": {"sites": {"Sn": {"isomer_shift_mm_per_s": 1.77, "quadrupole_splitting_mm_per_s": 1.42, "Vzz_1e21_V_per_m2": -17.2, "asymmetry": 0.08, "Vzz_axis": "along b (towards a neighbouring Rh)"}}}, "ground_state": {"method": "r²SCAN", "program": "dft", "energy_above_hull_meV_per_atom": 86, "magnetic_order": "none"}, "notes_on_the_results": {"notes": ["By Löwdin's projections, Sn's valence shell holds 1.34 s and 2.74 p electrons, of which the p orbital along the axis of Vzz holds 1.03 electrons, and the two across it 0.86 each on average. These counts move charge from anions to cations, so they compare only between sites with like neighbours, and to about 0.03 electron. In our tests an imbalance of under 0.2 electron followed the gradient poorly. In a few test crystals an s electron was worth about +3.6 mm/s of shift, and a p electron −0.4."]}, "run_times": {"this_property": ["r²SCAN single point with electric field gradients, 2 runs (12 atoms): 10 s (864 k-points) and 15 s (420 k-points) on 16 vCPUs.", "r²SCAN single point (12 atoms, 420 k-points): 26 s on 16 vCPUs (Intel Xeon).", "Together these used 14 vCPU-minutes."]}}